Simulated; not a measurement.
{"formula": "CaScIn", "space_group": "Pnma", "property": "Bader charges", "method": {"name": "r²SCAN, with Bader's analysis of the density", "program": "our DFT code", "known_error": "In our tests on over 100 crystals, our DFT code's and VASP's mean charges of an element differed by 0.01 e in the median, and by about 0.3 e at most, in perchlorates, where our DFT code's match a calculation with all the electrons."}, "notes": ["A Bader charge is not an oxidation state: in a salt it's usually smaller, and in an alloy it also counts how the atoms share the space.", "Our own script averages the atoms' charges, and gives any maximum of the density on a bond between two like atoms of a non-metal or metalloid to those atoms.", "Electrons between the atoms, as in an electride, count as an atom's unless the density has a maximum there."], "caution": "The crystal's structure or ground state is in some doubt; see the notes after the results.", "values": {"mean_charges_e": {"Ca": 1.32, "Sc": 1.29, "In": -2.61}, "mean_basin_volumes_Å3": {"Ca": 16.4, "Sc": 16.2, "In": 51.6}}, "structure": {"cell": {"a": 7.728, "b": 4.977, "c": 8.757}, "sites": [["Ca", "4c", 0.0126, 0.25, 0.1952], ["Sc", "4c", 0.1611, 0.25, 0.5755], ["In", "4c", 0.2752, 0.25, 0.902]], "relaxed_in": "r²SCAN", "starting_structure": "a calculated one from the Alexandria database"}, "ground_state": {"method": "r²SCAN", "program": "our DFT code", "energy_above_hull_meV_per_atom": 49, "magnetic_order": "none"}, "notes_on_the_results": {"notes": ["The remaining notes are on the crystal's structure and ground state.", "The ground state's bands, in r²SCAN, touch or overlap only slightly, and that functional can close a real gap."]}, "run_times": {"this_property": ["Our DFT code, r²SCAN single point with Bader charges (12 atoms, 120 k-points): 22 s on 4 vCPUs (Intel Xeon)."]}}